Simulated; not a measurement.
{"formula": "Tl2CeAg2Se4", "space_group": "C2/m", "property": "Bader charges", "method": {"name": "r²SCAN+rVV10, with Bader's analysis of the density", "program": "our DFT code", "known_error": "In our tests on over 100 crystals, our DFT code's and VASP's mean charges of an element differed by 0.01 e in the median, and by about 0.3 e at most, in perchlorates, where our DFT code's match a calculation with all the electrons."}, "notes": ["Sites are numbered by element in the order of the structure's list, and are given only where an element's atoms differ by 0.05 e or more.", "A Bader charge is not an oxidation state: in a salt it's usually smaller, and in an alloy it also counts how the atoms share the space.", "Our own script averages the atoms' charges, and gives any maximum of the density on a bond between two like atoms of a non-metal or metalloid to those atoms.", "The values leave out spin–orbit coupling.", "The remaining notes are on the crystal's structure and ground state.", "r²SCAN leaves the 4f electron of trivalent Ce at the Fermi level, which can make an insulator a metal. A partly filled 4f shell has several states in r²SCAN, and a calculation can end in one that is up to 0.1 eV per atom above the lowest.", "r²SCAN+rVV10 puts Cu's and Ag's filled d levels too high, so such a compound's gap is typically 0.6 to 1.1 eV too narrow, and can close.", "With spin–orbit coupling a gap in r²SCAN+rVV10 is usually too narrow, so it needn't be nearer the real one than the gap without."], "caution": "The crystal's structure or ground state is in some doubt; see the notes after the results.", "values": {"mean_charges_e": {"Tl": 0.57, "Ag": 0.23, "Ce": 1.81, "Se": -0.85}, "charges_of_unlike_sites_e": {"Se1": -0.79, "Se2": -0.92}, "mean_basin_volumes_Å3": {"Tl": 29.9, "Ag": 19.3, "Ce": 19.4, "Se": 29.8}}, "structure": {"cell": {"a": 15.262, "b": 4.242, "c": 7.846, "beta": 111.05}, "sites": [["Tl", "4i", 0.1356, 0, 0.5741], ["Ag", "4i", 0.3177, 0, 0.0135], ["Ce", "2a", 0, 0, 0], ["Se", "4i", 0.1989, 0, 0.2084], ["Se", "4i", 0.4918, 0, 0.2428]], "relaxed_in": "r²SCAN+rVV10", "starting_structure": "a calculated one from the Alexandria database"}, "ground_state": {"method": "r²SCAN+rVV10", "program": "our DFT code", "energy_above_hull_meV_per_atom": 0, "magnetic_order": "none"}, "notes_on_the_results": {"notes": ["The remaining notes are on the crystal's structure and ground state.", "Its Ce comes out tetravalent, with no moment, which is doubtful in a compound without N, O, F or Cl: in our tests Ce was trivalent in all 30 such compounds that had a gap and a measured structure, though most of their formulas ask for that. So the real crystal, if it exists, may have moments on Ce, and then a narrower gap or none, whatever the method's usual error."]}, "run_times": {"this_property": ["Our DFT code, r²SCAN+rVV10 single point with Bader charges (9 atoms, 200 k-points): 23 s on 16 vCPUs (Intel Xeon)."]}}